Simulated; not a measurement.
{"formula": "Ba2CrH6", "space_group": "Fm-3m", "property": "orbital make-up of the electronic states", "method": {"name": "r²SCAN, with Löwdin's projections of the states", "program": "our DFT code", "known_error": "In our tests on 61 crystals, our DFT code and VASP agreed within 0.05 eV on a centre and 1 point on a share nine times in ten, but another choice of orbitals often changes a share by 10 to 60% of itself, and typically moves a centre by 0.1 eV, or by 0.3 for an early metal's d and 0.7 for a metal's p."}, "notes": ["Our DFT code projects the states on free atoms' orbitals, made orthogonal by Löwdin's method, and our own script averages over energy, so counts and shares are approximate.", "A shell's centre is the mean energy of the middle 80% of its filled states, over all its element's atoms, and its marks are the means around their 10% and 90% points. Its count includes its share of the bonds, so a formally empty shell has one too.", "Energies are from the Fermi level, and states are counted down to −12 eV, or −17 for Ba 5p and Cr 3d. A shell may have gaps between its marks, so its centre is a mean and needn't be a level. Weight in a distant band can pull a mark far out, and the centre too.", "Densities of states are of both spins, and are converged to about 5%, except beside narrow peaks and in dips. Those at the Fermi level are averaged over about 0.1 eV, so beside a steep edge they take in its tail.", "The rest of the states lies in shells that aren't named, such as most elements' outer s, or in no orbital, as between the atoms. Most metals' empty p shells aren't projected on, so their neighbours' counts and shares take in part of that weight.", "The empty d shell of Ba is projected on for the shares, and not for the counts.", "The d shell of Ba is wide enough to take in part of the neighbours' states, so its weight at the Fermi level can be too high.", "These states are calculated without spin–orbit coupling, which would split Ba 5p.", "The remaining notes are on the crystal's structure and ground state.", "r²SCAN can give a metal moments that are too large, or that the real one lacks, and can choose the wrong order.", "r²SCAN puts the magnetic metals Cr, Fe and Co too low in energy beside many of their compounds, so this crystal's energy above the hull may be too high."], "structure": {"cell": {"a": 8.064}, "sites": [["Ba", "8c", 0.25, 0.25, 0.25], ["Cr", "4a", 0, 0, 0], ["H", "24e", 0.2199, 0, 0]], "relaxed_in": "r²SCAN", "starting_structure": "a calculated one, made by putting other elements into a structure from the Materials Project or the Crystallography Open Database and relaxing it with the learned potential PET-OMat"}, "values": {"filled_shells": {"Ba 5p": {"electrons_per_atom": 6.0, "centre_eV": -14.84, "lower_mark_eV": -15.2, "upper_mark_eV": -14.2}, "Cr 3d": {"electrons_per_atom": 5.1, "centre_eV": -3.56, "lower_mark_eV": -5.4, "upper_mark_eV": -1.7}, "H 1s": {"electrons_per_atom": 1.4, "centre_eV": -4.99, "lower_mark_eV": -6.5, "upper_mark_eV": -4.3}}, "states_at_the_fermi_level_per_eV_per_atom": 0.3, "mean_states_per_eV_per_atom_in_ranges_from_the_fermi_level": {"−1.5 to 0 eV": 0.074, "−0.3 to 0 eV": 0.23, "0 to 0.3 eV": 0.38, "0 to 1.5 eV": 0.47}, "shares_at_the_fermi_level_percent": {"Cr 3d": 52, "Ba 5d": 36, "H 1s": 5, "the rest": 8}, "states_at_the_fermi_level_per_eV_per_atom_of_its_element": {"Ba 5d": 0.48, "Cr 3d": 1.4, "H 1s": 0.021}}, "ground_state": {"method": "r²SCAN", "program": "our DFT code", "energy_above_hull_meV_per_atom": 23, "magnetic_order": "ferromagnetic"}, "notes_on_the_results": {"notes": ["Within 1.5 eV of the Fermi level the density of states, per eV and atom and averaged over about 0.1 eV, is highest (0.89) at +0.45 eV. It stays above half of that from +0.23 to +0.68 eV. Unaveraged, it is under 0.002, as in a gap or a very light band, from about −2.83 to −0.68 eV."]}, "run_times": {"this_property": ["Our DFT code, r²SCAN single point with density of states, 4 runs (9 atoms, 14×14×14 k-mesh for the density of states, spin-polarised): from 10 s (8×8×8 k-mesh) to 29 s (12×12×12 k-mesh) on 16 vCPUs, summing to 73 s.", "Of these, the runs added for the analysis of the shells (methods run: r²SCAN) used 14 vCPU-minutes.", "Of these, the runs added for the analysis of the Fermi level (methods run: r²SCAN) used 5.6 vCPU-minutes.", "A calculation may also rest on runs that weren't added for it."]}}